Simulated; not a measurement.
{"fragment": "CH2OH", "formula": "CH3O", "covered_by": "CO*, 12 in the cell, or 8.9 a nm²", "face": "Ru(10-15)", "about": "Part of a network of reactions for the thermal atomic layer deposition of Ru on itself. The slab was cut from the crystal at rev-vdW-DF2's lattice (a = 2.711, c = 4.276 Å), and is 7.2 Å thick, with its lowest 50% of atoms held. It has narrow (0001) terraces, between steps of both close-packed sorts. In rev-vdW-DF2's tests of this slab with Cl, CO and an adatom, a finer k-mesh than the energies' moved an energy of adsorption by up to 0.01 eV (0.6%), a wider cell (where the site was the same) by 0.01 eV (0.6%), and more held layers by 0.13 eV (7.0%), where the percentages are of those energies' mean size.", "method": "Plane-wave PAW DFT in our DFT code. rev-vdW-DF2 made the structures and vibrations, from starts that learned potentials proposed, and r²SCAN+rVV10, optB88-vdW and RPBE are single points on those structures. optB88-vdW is close kin to rev-vdW-DF2, so their agreement shows little. RPBE has no dispersion, so it binds large fragments too weakly, to the slab and to each other. A star marks what is adsorbed. Energies are electronic, with no zero-point energy unless they say so. PET-MAD ran with D3 dispersion. The slab is Ru80, with its lowest 40 atoms held, in a cell of 1.35 nm² by 22.5 Å, with a dipole correction. Its k-mesh is 2×2 shifted for structures and 3×3 for energies, which are extrapolated from a Gaussian smearing of 0.2 eV. Each energy had a search for lower electronic states. rev-vdW-DF2's also tested for a magnet, and the other methods have spin only where it found one. In a bond or a structure the slab's atoms are marked (s) and the layer's (l), and z is from the slab's highest atom under the layer alone. Atoms count as bonded within 1.22 times the sum of their covalent radii plus 0.1 Å, and hollows of different stacking aren't told apart. Wavenumbers are with the slab held still, so by the reduced mass the stretch of a bond to one of its atoms is too low, by up to about half where that atom is much the lighter. The layer is held still too, so the stretch of a heavy atom's bond to one of its light atoms can be several times too low. The layer's copies are spectators, and whatever the equation names is added to them. Every structure has that same count, which stay whole on the slab but are arranged anew, and its energy is taken against the layer alone, as its own search arranged it, which needn't be the lowest way. What is added can squeeze the spectators into the rest of a small cell, which can cost more than on a wide face at this coverage. Only a metal atom that is added, bare or in a complex, may bond to spectators, and not if one of its ligands is their like. Any other bond to one counts as another species, and so as another step. Whether such a layer would form, or last at a process's temperature, isn't tested here.", "the_layer_alone_in_rev-vdW-DF2": {"copies_by_their_bonds": {"C to 2 Ru": 8, "C to 1 Ru": 4}}, "known_errors": ["Against 9 binding energies of H, O and small molecules on Ru, Rh and Ir, derived from measurements, the mean absolute error was 0.33 eV (29% of the mean size) in rev-vdW-DF2, 0.49 (43%) in r²SCAN+rVV10, 0.33 (29%) in optB88-vdW and 0.29 (25%) in RPBE. In rev-vdW-DF2, all of them were too strong. RPBE's error is mostly that of NH₃ and two alkanes, which it binds too weakly or not at all. In rev-vdW-DF2, 7 differences between them of over 0.2 eV (0.61 on average) were 25% off, and 100% had the right sign. So rev-vdW-DF2 missed our pass mark (0.2 eV and 25%, with differences under 50% off and 85% right in sign). Trends between faces are barely tested. No measured case had a halogen, a precursor or a large ligand, or was on Mo or a compound.", "That check is of clean faces. Among spectators only two values were checked, water's binding among O on Ru and CO's barrier to burning among O on Rh (with 0.44 of a layer, against the measured 0.5), and the mean absolute error was 0.18 eV (20% of the mean size) in rev-vdW-DF2, 0.33 (37%) in r²SCAN+rVV10, 0.18 (21%) in optB88-vdW and 0.27 (30%) in RPBE. These are too few for a pass.", "A lower arrangement may exist. A fragment that is no step's reactant has seldom had such a start.", "Of 161 random states and tops on covered faces, a search twice as long from another seed found one lower by over 0.1 eV for 29 (18%), by 1.12 eV at most, and only a higher one for 25. It found one for 1 of the 2 that had none.", "In 14 random cases with no spin in the narrower cells, VASP's r²SCAN+rVV10 gave the saddles' heights over their two ends within 0.008 eV of this program's on average (1.0% of their mean size), and 0.04 eV at worst."], "search": "The learned potential PET-MAD relaxed 64 starts, and then 32 changes to the lowest. Some were set aside, as it bonded to a spectator (12 starts). Another learned potential relaxed the lowest again. DFT relaxed 5 of the proposed structures.", "reaction": "CH4(g) + H2O(g) → CH2OH* + 1.5 H2(g)", "its_energy_eV": {"covered": {"rev-vdW-DF2": 0.76, "r²SCAN+rVV10": 0.6, "optB88-vdW": 0.96, "RPBE": 2.46, "range": "1.86 eV, 156% of their mean size (0.36 eV without RPBE)", "signs": "agree"}, "clean": {"rev-vdW-DF2": 0.36, "r²SCAN+rVV10": 0.32, "optB88-vdW": 0.35, "RPBE": 1.15}}, "rise_from_the_clean_face_eV": {"rev-vdW-DF2": 0.41, "r²SCAN+rVV10": 0.29, "optB88-vdW": 0.61, "RPBE": 1.31, "range": "1.02 eV, 156% of their mean size (0.32 eV without RPBE)", "signs": "agree"}, "in_rev-vdW-DF2": {"bonded": "C to 1 Ru; O to 1 Ru", "bonded_on_the_clean_face": "C to 1 Ru; O to 1 Ru", "bonds_to_the_slab_Å": {"C1–Ru(s)": [2.14], "O4–Ru(s)": [2.19]}, "own_bonds_Å": {"C1–H2": 1.1, "C1–H3": 1.1, "C1–O4": 1.46, "O4–H5": 0.98}, "bader_charge_e": -0.12, "bader_charges_e": {"C1": 0.21, "H2": 0.07, "H3": 0.06, "O4": -1.03, "H5": 0.57}, "work_function_eV": {"the_layer_alone": 6.73, "with_it": 6.4}, "wavenumbers_cm-1": "125 144 200 327 477 541 640 855 1080 1158 1260 1405 2941 3022 3463", "to_the_nearest_spectators_Å": ["C1–C(l) 2.84", "O4–C(l) 2.97", "H5–C(l) 2.99"], "structure_Å": "C1 0.00 0.00 1.60; H2 -0.65 0.54 2.31; H3 0.45 -0.87 2.09; O4 1.06 0.92 1.20; H5 1.94 0.51 1.32; Ru(s) -1.18 -0.50 -0.11; Ru(s) 0.71 1.05 -0.97; C(l) -1.67 -2.29 1.49; C(l) 0.88 3.88 0.95; C(l) 3.91 2.75 1.49"}, "run_times": ["a search for a fragment's layers with the learned potential PET-MAD (136 atoms): 5,752 s on 16 vCPUs (AMD EPYC).", "anneals by molecular dynamics, and relaxations with a learned potential, and not DFT (104 atoms): 30 s on one shared H100.", "relaxations with a learned potential, and not DFT, 2 runs (104 to 109 atoms): 2 to 5 s each on one shared H100.", "rev-vdW-DF2 relaxation of a slab in our DFT code, 10 runs (104 to 109 atoms): 231 to 638 s each on 16 vCPUs (AMD EPYC, Intel Xeon).", "rev-vdW-DF2 single point on a slab in our DFT code, with a search for lower electronic states, 4 runs (104 to 109 atoms): 49 to 685 s each on 16 vCPUs (AMD EPYC, Intel Xeon).", "a search for a fragment's poses with the learned potential PET-MAD (85 atoms): 248 s on 16 vCPUs (Intel Xeon).", "a search for a fragment's poses among spectators with the learned potential PET-MAD (109 atoms): 387 s on 16 vCPUs (AMD EPYC).", "r²SCAN+rVV10 single point on a slab in our DFT code, with a search for lower electronic states, 2 runs (104 to 109 atoms): 212 to 250 s each on 16 vCPUs (AMD EPYC).", "optB88-vdW single point on a slab in our DFT code, with a search for lower electronic states, 2 runs (104 to 109 atoms): 87 to 101 s each on 16 vCPUs (Intel Xeon).", "RPBE single point on a slab in our DFT code, with a search for lower electronic states, 2 runs (104 to 109 atoms): 60 to 101 s each on 16 vCPUs (AMD EPYC, Intel Xeon).", "rev-vdW-DF2 force constants of an adsorbate by finite differences in our DFT code (109 atoms): 590 s on 16 vCPUs (AMD EPYC)."]}